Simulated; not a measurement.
{"formula": "Ni3Cu", "space_group": "Pmm2", "property": "relaxed structure and formation energy", "method": {"name": "r²SCAN", "program": "dft", "known_error": "On magnetic metals in our tests, it missed measured formation enthalpies by 0.08 eV per atom and volumes by 2% on average. Its competing phases and elements may have used any of our builds. Put on one zero, their energies agreed within 0.13 meV per atom in nine of ten, but about one magnetic run in fifty ended in another state."}, "notes": ["A learned potential took the relaxation's first steps, and DFT finished it. No distortion of lower symmetry was looked for, except any that an order of spins or orbitals brings, so the crystal may be unstable against one.", "The hull is built from a list of measured and predicted phases of these elements, in the same method. Most of those were relaxed by a learned potential and then loosely by DFT, which in a few left the potential's cell as it was.", "In our tests the cohesive energies of 22 transition metals missed by 0.4 eV per atom on average, and a compound carries its elements' errors in proportion.", "The states at the Fermi level are averaged over about 0.1 eV.", "A label such as Ni1 counts that element's sites, in the structure's order.", "The formation energy is relative to ferromagnetic fcc Ni and fcc Cu.", "r²SCAN can give a metal moments that are too large, or that the real one lacks, and can choose the wrong order."], "caution": "Some of these results are doubtful; see the notes after them.", "values": {"formation_energy_eV_per_atom": 0.065, "energy_above_hull_meV_per_atom": 65, "cohesive_energy_eV_per_atom": 4.4, "band_gap_eV": 0.0, "states_at_fermi_level_per_eV_per_atom": 0.9, "unenhanced_sommerfeld_coefficient_mJ_per_K2_per_mol_of_atoms": 2.12, "density_g_per_cm3": 9.26, "volume_Å3_per_atom": 10.74, "magnetic_order": "ferromagnetic", "kind_of_order_is_decided_in_this_method": true, "net_moment_μB_per_formula_unit": 1.88, "dimensions_of_bonding": 3, "is_polar": true, "nearest_neighbours_Å": {"Cu–Cu": 2.46, "Ni–Ni": 2.46}, "neighbours": {"Ni1": "8 Ni (6 at 2.46 and 2 at 2.50 Å) and 4 Cu at 2.49 Å [anticuboctahedron]", "Ni2": "8 Ni (4 at 2.46 and 4 at 2.48 Å) and 4 Cu at 2.48 Å [anticuboctahedron]", "Ni3": "10 Ni (4 at 2.46, 4 at 2.48 and 2 at 2.50 Å) and 2 Cu at 2.48 Å [anticuboctahedron]", "Cu": "2 Cu at 2.46 Å and 10 Ni (6 at 2.48 and 4 at 2.49 Å) [anticuboctahedron]"}, "lowest_mixture_of_other_formulas": [{"formula": "Ni", "share_of_atoms": 0.75}, {"formula": "Cu", "share_of_atoms": 0.25}], "energy_above_that_mixture_meV_per_atom": 65}, "structure": {"cell": {"a": 2.463, "b": 4.054, "c": 4.301}, "sites": [["Ni", "1a", 0, 0, 0], ["Ni", "1b", 0, 0.5, 0.3255], ["Ni", "1c", 0.5, 0, 0.4945], ["Cu", "1d", 0.5, 0.5, 0.8259]], "relaxed_in": "r²SCAN", "before_relaxation": {"source": "a calculated one from the Alexandria database", "space_group": "Pmm2", "cell": {"a": 2.483, "b": 4.114, "c": 4.349}, "sites": [["Ni", "1a", 0, 0, 0], ["Ni", "1b", 0, 0.5, 0.3265], ["Ni", "1c", 0.5, 0, 0.4937], ["Cu", "1d", 0.5, 0.5, 0.8264]]}}, "notes_on_the_results": {"notes": ["Another structure of this formula, one from Alexandria in space group R-3m, lies 39 meV per atom below the crystal. That structure has a formation energy of 0.026 eV per atom and 10.7 Å³ per atom, and is listed with 4 atoms in its primitive cell. On its own mesh of k-points, that structure's gap is zero in r²SCAN."]}, "run_times": {"relaxation_and_ground_state": ["The learned potential PET-OMat, first guess at the structure, which DFT may not use (4 atoms): 12 s on 4 vCPUs (AMD EPYC).", "r²SCAN single point, 12 runs: from 11 s (4 atoms, 192 k-points, spin-polarised) to 40 s (8 atoms, 504 k-points, spin-polarised, light settings) on 4 vCPUs (AMD EPYC), summing to 5.2 min.", "r²SCAN single point, 9 runs (8 atoms, spin-polarised): from 15 s (504 k-points, light settings) to 33 s (2,400 k-points) on 16 vCPUs (AMD EPYC), summing to 3.5 min.", "r²SCAN relaxation, 6 runs (spin-polarised): from 12 s (4 atoms, 840 k-points, 5 steps) to 48 s (4 atoms, 4,800 k-points, 5 steps) on 16 vCPUs (AMD EPYC), summing to 2.5 min.", "r²SCAN single point, 4 runs (8 atoms, spin-polarised, light settings): from 43 s to 69 s (both of those: 504 k-points) on 16 vCPUs (AMD EPYC), summing to 3.6 min.", "r²SCAN single point with band energies (4 atoms, 4,800 k-points, bands at 750 k-points, spin-polarised): 34 s on 16 vCPUs (AMD EPYC).", "Together these used 3.1 vCPU-hours."]}}